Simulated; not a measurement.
{"material": "amorphous Hf₅₄Al₂₁Sc₁₅Mg₁₀ oxide", "family": "amorphous high-κ oxides", "design": {"base": "Hf", "second": "Sc", "second_percent": 15, "third": "Al", "third_percent": 21, "fourth": "Mg", "fourth_percent": 10, "nitrogen": 0}, "nominal_atomic_percent": {"Al": 7.72, "Hf": 19.85, "Mg": 3.68, "O": 63.24, "Sc": 5.51}, "method": "The learned potential PET-MAD-S 1.6 cooled 6 melts of about 101 atoms (starting temperature 4000 to 4400 K) at 89 to 96 K/ps, with its pressure corrected to DFT's, to 45% of their starting temperature, and then to 300 K in a few ps. r²SCAN+rVV10 then relaxed each glass's atoms and volume at 0 K. Springs kept the hot anions from pairing. So fast a quench leaves more disorder than a real glass has, and the composition may really crystallise or unmix. VASP then calculated the cells in r²SCAN+rVV10 at one k-point, without spin. A cell counts as relaxed if no force is over 0.15 eV/Å. A learned potential proposes how the ions follow a strain or a field, and directions in which it slides are pinned. That can leave one cell's modulus a fifth too high. The moduli are Voigt's averages, an upper bound. Neighbours are counted within 1.32 times the cation's usual distance to its three nearest anions, and their means are over the cations. The mean bond length averages each kind of bond's median. The formation energy is from the elements' crystals and molecules, whose runs had their own cutoff and k-meshes, with no correction. The electrons' responses are plain r²SCAN's. The spectrum is of independent electrons on a finer mesh, with the empty bands raised by HSE06's shift. Tauc's line is fitted where α is 30,000 to 200,000 per cm, and no gap is given where it ends well below the cells' lowest transitions. The index is at 633 nm, from ε∞ in a finite field, with that spectrum's dispersion.", "check_against_measurements": {"summary": "Against measurements on dense films and bulk glasses of oxides and oxynitrides, this method's mean error, and its root-mean-square error in a change, were: density 1% low and 5% (45 cases); Young's modulus 18% low and 21% (29 cases); index 1% high and 3% (34 cases); dielectric constant κ 3% low and 37% (76 cases); Tauc gap 13% low and 23% (31 cases, and 1 with no value). Over amorphous materials of all sorts, they were 1% high and 2% for 50 bond lengths, and 1% high and 13% for 53 coordination numbers. No formation energy or thermal conductivity was compared.", "properties": {"density": {"bar": "met", "least_change_taken_as_resolved": "12%"}, "Young's modulus": {"bar": "missed, with an error in a change of 21% (23% among films), against a bar of 11% and 64% for predicting no change", "least_change_taken_as_resolved": "26%"}, "refractive index": {"bar": "missed, with an error in a change of 4.1% among films, against a bar of 3.5% and 19% for predicting no change", "least_change_taken_as_resolved": "7%"}, "dielectric constant κ": {"bar": "missed, with an error in a change of 37% (45% among films), against a bar of 15% and 90% for predicting no change", "least_change_taken_as_resolved": "57%"}, "Tauc gap": {"bar": "missed, with an error in a change of 23%, against a bar of 9% and 39% for predicting no change", "least_change_taken_as_resolved": "26%"}, "mean bond length": {"bar": "missed, with an error in a change of 2.7% among films, against a bar of 2% and 22% for predicting no change", "least_change_taken_as_resolved": "4%"}, "mean coordination number": {"bar": "missed, with an error in a change of 13% (15% among films), against a bar of 10% and 69% for predicting no change", "least_change_taken_as_resolved": "17%"}}}, "density_g_per_cm3": {"mean": 7.175, "standard_error": 0.046, "cells": 6}, "youngs_modulus_gpa": {"mean": 147.115, "standard_error": 5.986, "cells": 6}, "refractive_index": {"mean": 2.002, "standard_error": 0.01, "cells": 4}, "static_dielectric_constant": {"mean": 17.55, "standard_error": 0.499, "cells": 4}, "tauc_gap_ev": {"mean": 5.49, "standard_error": 0.02, "cells": 4}, "mean_coordination": {"mean": 5.788, "standard_error": 0.06, "cells": 6}, "mean_bond_length_angstrom": {"mean": 2.055, "standard_error": 0.003, "cells": 6}, "formation_energy_ev_per_atom": {"mean": -3.571, "standard_error": 0.006, "cells": 6}, "reuss_lower_bound_on_youngs_modulus_gpa": 133.926, "neighbours": {"Al": {"O": {"number": 4.63, "median_distance_angstrom": 1.811}}, "Hf": {"O": {"number": 6.267, "median_distance_angstrom": 2.11}}, "Mg": {"O": {"number": 5.136, "median_distance_angstrom": 2.047}}, "O": {"Al": {"number": 0.558, "median_distance_angstrom": 1.811}, "Hf": {"number": 1.969, "median_distance_angstrom": 2.11}, "Mg": {"number": 0.296, "median_distance_angstrom": 2.047}, "Sc": {"number": 0.542, "median_distance_angstrom": 2.11}}, "Sc": {"O": {"number": 6.088, "median_distance_angstrom": 2.11}}}, "spectrum": {"note": "Near and below the gap it includes the defect states that so fast a quench leaves.", "photon_energy_ev": [4.5, 5.0, 5.5, 6.0, 6.5, 7.0, 7.5, 8.0, 8.5], "epsilon_2": [0.0, 0.0, 0.025, 0.322, 1.102, 2.411, 3.665, 4.45, 4.768]}, "notes_on_the_results": {"remarks": ["HSE06's highest filled and lowest empty levels at Γ, which may be a defect's, lie 5.56, 5.33, 5.47, 5.31 eV apart in the cells. It puts the six levels on each side of the gap 1.16 eV further apart, on average, than r²SCAN does.", "Tauc's line is fitted to the cells' mean r²SCAN spectrum of independent electrons, raised by that much, where α is 30,000 to 200,000 cm⁻¹. α first reaches 10,000 cm⁻¹ at 5.70 eV and 100,000 cm⁻¹ at 6.35 eV.", "The cells' own indices are 2.017, 1.983, 2.024, 1.986, and those cells' mean density is 7.195 g/cm³."]}, "run_times": ["melt and quench on the learned potential PET-MAD-S 1.6 (with VASP's single points, to correct its pressure), 6 runs (98 to 103 atoms): 5,812 to 8,053 s each on 4 vCPUs (AMD EPYC, Intel Xeon).", "r²SCAN+rVV10 relaxation in VASP, 6 runs (98 to 103 atoms): 301 to 1,482 s each on 16 vCPUs (AMD EPYC, Intel Xeon).", "r²SCAN response to a field in VASP, 4 runs (98 to 103 atoms): 1,814 to 2,163 s each on 16 vCPUs (AMD EPYC).", "r²SCAN+rVV10 force constants in VASP, 4 runs (98 to 103 atoms): 729 to 1,220 s each on 16 vCPUs (AMD EPYC, Intel Xeon).", "r²SCAN+rVV10 elastic constants in VASP, 6 runs (98 to 103 atoms): 1,066 to 3,000 s each on 16 vCPUs (AMD EPYC, Intel Xeon).", "HSE06 levels in VASP, 4 runs (98 to 103 atoms): 163 to 367 s each on 16 vCPUs (AMD EPYC, Intel Xeon).", "r²SCAN optical spectrum in VASP, 4 runs (98 to 103 atoms): 502 to 1,246 s each on 16 vCPUs (AMD EPYC, Intel Xeon)."]}